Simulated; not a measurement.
{"formula": "Sc2Pt9Bi", "space_group": "P4/mmm", "property": "relaxed structure and formation energy", "method": {"name": "r²SCAN", "program": "dft", "known_error": "On alloys and other crystals with few anions or none in our tests, it missed measured formation enthalpies by 0.05 eV per atom and volumes by 1.5% on average. Its competing phases and elements may have used any of our builds. Put on one zero, their energies agreed within 0.13 meV per atom in nine of ten, but about one magnetic run in fifty ended in another state."}, "notes": ["A learned potential took the relaxation's first steps, and DFT finished it. No distortion of lower symmetry was looked for, except any that an order of spins or orbitals brings, so the crystal may be unstable against one.", "The values with spin–orbit coupling rest on a further run, with no atom moved. All the others leave it out. In our tests on four compounds of Pb, formation energies lay 0.12 eV per atom below measured enthalpies on average without the coupling, and 0.03 below with it.", "The hull is built from a list of measured and predicted phases of these elements, in the same method. Most of those were relaxed by a learned potential and then loosely by DFT, which in a few left the potential's cell as it was.", "In our tests the cohesive energies of 22 transition metals missed by 0.4 eV per atom on average, and a compound carries its elements' errors in proportion.", "Without spin–orbit coupling, which lowers free atoms of Tl, Pb, Bi and Po, the cohesive energy is too high.", "The states at the Fermi level are averaged over about 0.1 eV.", "A label such as Pt1 counts that element's sites, in the structure's order.", "The formation energy is relative to hcp Sc (ferromagnetic in r²SCAN, unlike the real metal; the moments lower that metal by about 40 meV per Sc atom), fcc Pt and rhombohedral Bi.", "Our list of phases has no other structure of this formula, so none was compared."], "structure": {"cell": {"a": 4.01, "c": 12.211}, "sites": [["Sc", "2g", 0, 0, 0.3405], ["Pt", "1c", 0.5, 0.5, 0], ["Pt", "2e", 0, 0.5, 0.5], ["Pt", "2h", 0.5, 0.5, 0.3376], ["Pt", "4i", 0, 0.5, 0.1781], ["Bi", "1a", 0, 0, 0]], "relaxed_in": "r²SCAN", "before_relaxation": {"source": "a calculated one from the Alexandria database", "space_group": "P4/mmm", "cell": {"a": 4.049, "c": 12.256}, "sites": [["Sc", "2g", 0, 0, 0.3408], ["Pt", "1c", 0.5, 0.5, 0], ["Pt", "2e", 0, 0.5, 0.5], ["Pt", "2h", 0.5, 0.5, 0.3374], ["Pt", "4i", 0, 0.5, 0.1782], ["Bi", "1a", 0, 0, 0]]}}, "values": {"formation_energy_eV_per_atom": -0.759, "energy_above_hull_meV_per_atom": 39, "cohesive_energy_eV_per_atom": 5.88, "band_gap_eV": 0.0, "states_at_fermi_level_per_eV_per_atom": 0.51, "unenhanced_sommerfeld_coefficient_mJ_per_K2_per_mol_of_atoms": 1.21, "density_g_per_cm3": 17.37, "volume_Å3_per_atom": 16.36, "magnetic_order": "none", "formation_energy_with_spin_orbit_eV_per_atom": -0.701, "band_gap_with_spin_orbit_eV": 0.0, "states_at_fermi_level_with_spin_orbit_per_eV_per_atom": 0.47, "dimensions_of_bonding": 3, "is_polar": false, "nearest_neighbours_Å": {"Pt–Pt": 2.79, "Sc–Pt": 2.8, "Pt–Bi": 2.84}, "neighbours": {"Sc": "12 Pt (4 at 2.80, 4 at 2.82 and 4 at 2.84 Å) [cuboctahedron]", "Pt1": "4 Bi at 2.84 Å and 8 Pt at 2.96 Å [cuboctahedron]", "Pt2": "4 Sc at 2.80 Å and 8 Pt (4 at 2.82 and 4 at 2.84 Å) [cuboctahedron]", "Pt3": "8 Pt (4 at 2.79 and 4 at 2.82 Å) and 4 Sc at 2.84 Å [cuboctahedron]", "Pt4": "8 Pt (2 at 2.79, 4 at 2.84 and 2 at 2.96 Å), 2 Sc at 2.82 Å and 2 Bi at 2.96 Å [cuboctahedron]", "Bi": "12 Pt (4 at 2.84 and 8 at 2.96 Å) [cuboctahedron]"}, "shortest_distances_of_other_pairs_Å": {"Sc–Sc": 3.9}, "lowest_mixture_of_other_formulas": [{"formula": "ScPt3", "space_group": "Pm-3m", "share_of_atoms": 0.533, "formation_energy_eV_per_atom": -1.119, "structure_is_from": "the Materials Project"}, {"formula": "ScPt8", "space_group": "I4/mmm", "share_of_atoms": 0.3, "formation_energy_eV_per_atom": -0.518, "structure_is_from": "OQMD"}, {"formula": "PtBi", "space_group": "P6_3/mmc", "share_of_atoms": 0.167, "formation_energy_eV_per_atom": -0.277, "structure_is_from": "the Materials Project"}], "energy_above_that_mixture_meV_per_atom": 39}, "notes_on_the_results": {"notes": ["No lower state came from starting with parallel spins."]}, "run_times": {"relaxation_and_ground_state": ["The learned potential PET-MAD, first guess at the structure, which DFT may not use (12 atoms): 12 s on 4 vCPUs (AMD EPYC).", "r²SCAN single point, 5 runs (12 atoms): from 7 s (144 k-points, light settings) to 16 s (432 k-points) on 4 vCPUs (AMD EPYC), summing to 55 s.", "r²SCAN relaxation (12 atoms, 243 k-points, 4 steps): 9 s on 16 vCPUs (AMD EPYC).", "r²SCAN single point with band energies (12 atoms, 256 k-points, bands at 115 k-points): 12 s on 16 vCPUs (AMD EPYC).", "r²SCAN single point with density of states (12 atoms, 147 k-points, 1,176-point k-mesh for the density of states): 13 s on 16 vCPUs (AMD EPYC).", "r²SCAN+SOC single point with density of states (12 atoms, 147 k-points, 1,176-point k-mesh for the density of states): 44 s on 16 vCPUs (Intel Xeon).", "Together these used 25 vCPU-minutes."]}}